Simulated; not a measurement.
{"formula": "La2Co4Ge3P", "space_group": "P4mm", "property": "Bader charges", "method": {"name": "r²SCAN, with Bader's analysis of the density", "program": "our DFT code", "known_error": "In our tests on over 100 crystals, our DFT code's and VASP's mean charges of an element differed by 0.01 e in the median, and by about 0.3 e at most, in perchlorates, where our DFT code's match a calculation with all the electrons."}, "notes": ["Sites are numbered by element in the order of the structure's list, and are given only where an element's atoms differ by 0.05 e or more.", "A Bader charge is not an oxidation state: in a salt it's usually smaller, and in an alloy it also counts how the atoms share the space.", "Our own script averages the atoms' charges, and gives any maximum of the density on a bond between two like atoms of a non-metal or metalloid to those atoms.", "Electrons between the atoms, as in an electride, count as an atom's unless the density has a maximum there.", "The remaining notes are on the crystal's structure and ground state.", "r²SCAN puts the magnetic metals Cr, Fe and Co too low in energy beside many of their compounds, so one that has been made can seem unstable, most of all where that element is among its competing phases.", "r²SCAN can give a metal moments that are too large, or that the real one lacks, and can choose the wrong order."], "caution": "The crystal's structure or ground state is in some doubt; see the notes after the results.", "structure": {"cell": {"a": 4.097, "c": 10.002}, "sites": [["La", "1a", 0, 0, 0], ["La", "1b", 0.5, 0.5, 0.4933], ["Co", "2c", 0.5, 0, 0.2367], ["Co", "2c", 0.5, 0, 0.7467], ["Ge", "1a", 0, 0, 0.356], ["Ge", "1a", 0, 0, 0.6347], ["Ge", "1b", 0.5, 0.5, 0.8555], ["P", "1b", 0.5, 0.5, 0.1436]], "relaxed_in": "r²SCAN", "starting_structure": "a calculated one, made by putting other elements into a structure from the Materials Project or the Crystallography Open Database and relaxing it with the learned potential PET-OMat"}, "values": {"mean_charges_e": {"La": 1.54, "Co": -0.17, "Ge": -0.49, "P": -0.91}, "charges_of_unlike_sites_e": {"Co1": -0.09, "Co2": -0.26, "Ge1": -0.53, "Ge2": -0.5, "Ge3": -0.44}, "mean_basin_volumes_Å3": {"La": 20.6, "Co": 13.3, "Ge": 18.3, "P": 18.4}}, "ground_state": {"method": "r²SCAN", "program": "our DFT code", "energy_above_hull_meV_per_atom": 8, "magnetic_order": "ferromagnetic", "kind_of_order_is_decided_in_this_method": false}, "notes_on_the_results": {"notes": ["The remaining notes are on the crystal's structure and ground state.", "The magnetic order is undecided, since the lowest states are too close to rank with confidence."]}, "run_times": {"this_property": ["Our DFT code, r²SCAN single point with Bader charges (10 atoms, 576 k-points, spin-polarised): 59 s on 16 vCPUs (AMD EPYC)."]}}